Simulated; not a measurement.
{"material": "Pm-3m NbIr₃(111) on P6₃/mmc Sr(0001)", "family": "joints between two conductors", "design": {"substrate": "Sr", "film": "NbIr3", "fit": 1}, "method": "One abrupt interface between two stoichiometric slabs in vacuum, at 0 K, with the film strained to the substrate. Indices are on the axes of each space group's standard setting. Each crystal was relaxed beforehand in r²SCAN+rVV10 in VASP. The learned potential PET-MAD ranked its faces and endings, and with D3 chose the arrangement, and but for magnetic metals and some other magnets set the film's thinning and inner displacements and each slab's far face, which DFT holds as they are. r²SCAN+rVV10 in our DFT code (PAW, 480 eV, dipole correction) relaxed up to 6 Å on each side of the interface, and the same atoms of each slab alone, for up to three pairs of endings. The values are those of the pair with the highest work of separation less the cost of its two cuts, which is the potential's less what the bare slabs gain in DFT.", "check_against_measurements": {"summary": "The works were compared with published values for 30 pairs. The 6 pairs of solid elements, whose values rest on estimated surface energies, were 0.27 J/m² off (root mean square), but the 24 of a metal on a carbide, nitride or boride, mostly measured as liquid drops and then raised by 28% (the median by which the solid metals' calculated surface energies exceed their liquids' measured surface tensions), were 1.3 J/m² too high on average, and their differences hardly beat predicting none (1.15 against 1.26 J/m²). The work functions of 41 faces, nearly all of elements, were 0.31 eV off, and 0.11 eV too low on average. Works between other compounds, and the distance, are unchecked. About a fifth of the library was added after this comparison: most of its magnets, ordered alloys and semimetals, every crystal of over 24 atoms, and those with Pr, Nd or a noble gas.", "properties": {"work of separation": {"bar": "missed, with an error in a change of 1.18 J/m², against a bar of 0.45 and 1.44 for predicting no change", "least_change_taken_as_resolved": "1.45 J/m²"}, "contact potential": {"bar": "missed, with an error in a change of 0.41 eV, against a bar of 0.30 and 0.82 for predicting no change", "least_change_taken_as_resolved": "0.45 eV"}}}, "warnings": ["Nothing tests how far the two crystals would react in time, or whether this interface could be grown. Other faces, endings or oxygen contents can give very different values."], "substrate": {"formula": "Sr", "space_group": "P6_3/mmc", "lattice_lengths_A": [4.275, 4.275, 7.102], "face": "(0001)", "cells_in_the_ending": 1, "outer_planes_before_relaxing": "Sr, Sr at 3.6 Å", "bare_work_function_eV": 2.82}, "film": {"formula": "NbIr3", "space_group": "Pm-3m", "lattice_lengths_A": [3.888, 3.888, 3.888], "face": "(111)", "cells_in_the_ending": 1, "outer_planes_before_relaxing": "NbIr₃, NbIr₃ at 2.2 Å", "on_the_relaxed_bare_face": "each element's outermost atom lies at a depth of 0.0 Å for Ir and 0.0 Å for Nb", "note": "The lattice lengths are the unstrained crystal's, and the bare levels the strained film's.", "bare_work_function_eV": 5.26}, "fit": "4 cells of NbIr₃(111) on 7 of Sr(0001), with [1-10] along [5-4-10], in 110.8 Å² and 124 atoms; the film is strained by +2.9% and +2.9% in the plane and −1.1% along its normal", "values": {"work_of_separation_J_per_m2": 2.52, "shortest_distance_across_A": 2.82, "contact_potential_eV": 2.44}, "standard_errors": {}, "definitions": {"work_of_separation_J_per_m2": "The energy to part the interface into two relaxed slabs, with the film still strained.", "shortest_distance_across_A": "The shortest distance between an atom of the substrate and one of the film.", "contact_potential_eV": "The film's work function less the substrate's, on the bare faces that join."}, "search": ["the learned potential PET-MAD, with D3's dispersion, relaxed 32 placings, and has a work of separation of 2.44 J/m² for this one", "Sr ends, before relaxing and in one cell of its face, in Sr, Sr at 3.6 Å", "NbIr₃ ends, before relaxing and in one cell of its face, in NbIr₃, NbIr₃ at 2.2 Å"], "other_endings": [], "bonding": "shortest distance across 2.82 Å (Ir–Sr, the film's atom first); contacts within 1.17 times their covalent radii and 0.7 Å of both atoms' shortest: Ir–Sr 16.2 per nm² at 2.82–3.40 Å, Nb–Sr 0.9 per nm² at 3.04 Å", "structure": {"cell_A": [[-2.138, 11.108, 0.0], [-8.551, -7.405, 0.0], [0.0, 0.0, 38.4]], "symbols": "Sr Sr Sr Sr Sr Sr Sr Sr Sr Sr Sr Sr Sr Sr Sr Sr Sr Sr Sr Sr Sr Sr Sr Sr Sr Sr Sr Sr Nb Ir Ir Ir Nb Ir Ir Ir Nb Ir Ir Ir Nb Ir Ir Ir Nb Ir Ir Ir Nb Ir Ir Ir Nb Ir Ir Ir Nb Ir Ir Ir Nb Ir Ir Ir Nb Ir Ir Ir Nb Ir Ir Ir Nb Ir Ir Ir Nb Ir Ir Ir Nb Ir Ir Ir Nb Ir Ir Ir Nb Ir Ir Ir Nb Ir Ir Ir Nb Ir Ir Ir Nb Ir Ir Ir Nb Ir Ir Ir Nb Ir Ir Ir Nb Ir Ir Ir Nb Ir Ir Ir Nb Ir Ir Ir", "substrate_atoms": 28, "positions_from_the_learned_potential_A": [[-6.4, -1.23, 7.08], [-4.27, -2.46, 10.53], [-6.41, -1.27, 14.04], [-3.82, -2.46, 17.71], [-8.54, 2.47, 7.08], [-6.41, 1.24, 10.53], [-8.52, 2.48, 14.04], [-6.23, 0.91, 17.66], [-4.27, 2.47, 7.08], [-2.13, 1.24, 10.53], [-4.28, 2.44, 13.99], [-2.18, 1.25, 17.55], [-6.4, 6.17, 7.08], [-4.27, 4.95, 10.53], [-6.41, 6.17, 14.03], [-4.43, 4.61, 17.7], [-8.54, -4.93, 7.08], [-8.54, 4.95, 10.53], [-8.57, -4.93, 14.0], [-8.74, 5.29, 17.73], [-2.13, 6.17, 7.08], [-8.54, -2.46, 10.53], [-2.17, 6.18, 14.05], [-8.88, -2.47, 17.67], [-2.13, -1.23, 7.08], [-2.13, 8.65, 10.53], [-2.11, -1.23, 14.0], [-1.91, 8.99, 17.69], [-4.12, 3.69, 31.31], [-5.16, -3.75, 31.32], [-6.77, 4.67, 31.32], [-4.71, 6.46, 31.32], [-6.26, 6.16, 29.22], [-3.05, 2.46, 29.18], [-3.59, 5.23, 29.17], [-5.71, 3.39, 29.17], [-7.32, 3.08, 26.94], [-5.19, 4.93, 26.94], [-4.65, 2.15, 26.94], [-7.86, 5.85, 26.94], [-4.12, 3.7, 24.79], [-5.19, -3.7, 24.74], [-6.79, 4.61, 24.73], [-4.64, 6.47, 24.73], [-6.26, 6.17, 22.49], [-3.06, 2.48, 22.54], [-3.56, 5.23, 22.51], [-5.71, 3.36, 22.52], [-7.33, 3.08, 20.41], [-5.23, 4.98, 20.37], [-5.73, 7.63, 20.36], [-7.78, 5.87, 20.35], [-3.05, -1.86, 31.31], [-6.22, 1.8, 31.32], [-5.7, -0.89, 31.32], [-3.64, 0.9, 31.32], [-5.19, 0.61, 29.22], [-4.12, 8.02, 29.18], [-2.52, -0.32, 29.17], [-4.65, -2.17, 29.17], [-6.26, -2.48, 26.94], [-4.12, -0.62, 26.94], [-5.72, 7.7, 26.94], [-6.79, 0.3, 26.94], [-3.05, -1.86, 24.79], [-6.26, 1.84, 24.73], [-5.71, -0.93, 24.73], [-3.58, 0.92, 24.73], [-5.17, 0.62, 22.37], [-4.11, 8.03, 22.52], [-2.53, -0.34, 22.54], [-4.65, -2.15, 22.51], [-6.27, -2.47, 20.41], [-4.14, -0.6, 20.24], [-4.64, 2.17, 20.23], [-6.81, 0.27, 20.36], [-8.39, -0.01, 31.31], [-0.88, -0.05, 31.32], [-2.49, 8.37, 31.32], [-8.98, 2.75, 31.32], [-1.99, 9.87, 29.22], [-7.33, -1.24, 29.18], [-7.86, 1.53, 29.17], [-1.44, 7.09, 29.17], [-3.05, 6.78, 26.94], [-9.46, 1.23, 26.94], [-8.93, -1.55, 26.94], [-3.58, 9.56, 26.94], [-8.39, -0.01, 24.79], [-0.91, -0.01, 24.73], [-2.51, 8.32, 24.73], [-8.93, 2.77, 24.73], [-1.99, 9.86, 22.36], [-7.32, -1.26, 22.55], [-7.85, 1.54, 22.55], [-1.46, 7.09, 22.55], [-3.04, 6.77, 20.41], [-9.41, 1.2, 20.34], [-10.01, 3.97, 20.25], [-3.63, 9.55, 20.25], [-7.32, -5.56, 31.31], [-1.95, 5.5, 31.32], [-1.43, 2.81, 31.32], [-7.91, -2.8, 31.32], [-0.92, 4.31, 29.22], [-8.4, 4.31, 29.18], [-6.79, -4.03, 29.17], [-0.37, 1.53, 29.17], [-1.98, 1.23, 26.94], [-8.39, -4.33, 26.94], [-10.0, 4.0, 26.94], [-2.51, 4.0, 26.94], [-7.32, -5.56, 24.79], [-1.98, 5.54, 24.73], [-1.44, 2.77, 24.73], [-7.86, -2.79, 24.73], [-0.91, 4.3, 22.36], [-8.4, 4.3, 22.51], [-6.8, -4.02, 22.52], [-0.34, 1.53, 22.54], [-1.96, 1.22, 20.53], [-8.38, -4.36, 20.24], [-8.91, -1.5, 20.35], [-2.5, 4.0, 20.23]], "relaxed_positions_A": [[-6.4, -1.23, 7.08], [-4.27, -2.46, 10.53], [-6.38, -1.35, 14.14], [-3.48, -2.53, 17.75], [-8.54, 2.47, 7.08], [-6.41, 1.24, 10.53], [-8.43, 2.5, 14.13], [-6.01, 0.63, 17.74], [-4.27, 2.47, 7.08], [-2.13, 1.24, 10.53], [-4.24, 2.42, 13.99], [-2.12, 1.24, 17.46], [-6.4, 6.17, 7.08], [-4.27, 4.95, 10.53], [-6.38, 6.16, 14.04], [-4.6, 4.36, 17.74], [-8.54, -4.93, 7.08], [-8.54, 4.95, 10.53], [-8.57, -4.94, 14.0], [-8.77, 5.59, 17.75], [-2.13, 6.17, 7.08], [-8.54, -2.46, 10.53], [-2.17, 6.21, 14.12], [-9.17, -2.49, 17.77], [-2.13, -1.23, 7.08], [-2.13, 8.65, 10.53], [-2.09, -1.22, 13.99], [-1.71, 9.28, 17.76], [-4.13, 3.69, 31.33], [-5.17, -3.76, 31.34], [-6.78, 4.66, 31.34], [-4.72, 6.45, 31.34], [-6.27, 6.16, 29.24], [-3.06, 2.46, 29.19], [-3.6, 5.23, 29.19], [-5.73, 3.38, 29.19], [-7.34, 3.07, 26.96], [-5.2, 4.92, 26.96], [-4.66, 2.15, 26.96], [-7.87, 5.85, 26.96], [-4.13, 3.7, 24.79], [-5.2, -3.71, 24.75], [-6.8, 4.62, 24.75], [-4.66, 6.47, 24.75], [-6.27, 6.16, 22.53], [-3.07, 2.46, 22.54], [-3.57, 5.23, 22.53], [-5.73, 3.36, 22.53], [-7.33, 3.09, 20.41], [-5.25, 4.98, 20.42], [-5.75, 7.64, 20.42], [-7.8, 5.87, 20.41], [-3.06, -1.87, 31.33], [-6.23, 1.8, 31.34], [-5.71, -0.89, 31.34], [-3.65, 0.9, 31.34], [-5.2, 0.61, 29.24], [-4.13, 8.01, 29.19], [-2.53, -0.33, 29.19], [-4.66, -2.17, 29.19], [-6.27, -2.48, 26.96], [-4.13, -0.63, 26.96], [-5.73, 7.7, 26.96], [-6.8, 0.29, 26.96], [-3.06, -1.86, 24.79], [-6.26, 1.84, 24.75], [-5.73, -0.93, 24.75], [-3.6, 0.91, 24.75], [-5.18, 0.62, 22.4], [-4.11, 8.02, 22.53], [-2.53, -0.32, 22.54], [-4.67, -2.16, 22.52], [-6.26, -2.47, 20.41], [-4.14, -0.63, 20.29], [-4.66, 2.17, 20.28], [-6.84, 0.29, 20.41], [-8.4, -0.01, 31.33], [-0.89, -0.06, 31.34], [-2.51, 8.36, 31.34], [-8.99, 2.75, 31.34], [-2.0, 9.86, 29.24], [-7.34, -1.25, 29.19], [-7.87, 1.52, 29.19], [-1.45, 7.08, 29.19], [-3.06, 6.77, 26.96], [-9.47, 1.22, 26.96], [-8.94, -1.56, 26.96], [-3.59, 9.55, 26.96], [-8.4, -0.01, 24.8], [-0.92, -0.02, 24.75], [-2.52, 8.33, 24.75], [-8.94, 2.76, 24.75], [-2.0, 9.87, 22.39], [-7.32, -1.28, 22.56], [-7.86, 1.57, 22.57], [-1.49, 7.08, 22.56], [-3.06, 6.78, 20.41], [-9.43, 1.19, 20.4], [-10.0, 4.01, 20.29], [-3.62, 9.55, 20.28], [-7.33, -5.57, 31.33], [-1.96, 5.5, 31.34], [-1.44, 2.81, 31.34], [-7.92, -2.81, 31.34], [-0.93, 4.31, 29.24], [-8.41, 4.31, 29.19], [-6.8, -4.03, 29.19], [-0.38, 1.53, 29.19], [-1.99, 1.22, 26.96], [-8.4, -4.33, 26.96], [-10.01, 4.0, 26.96], [-2.53, 4.0, 26.96], [-7.33, -5.56, 24.8], [-1.99, 5.54, 24.75], [-1.45, 2.77, 24.75], [-7.88, -2.79, 24.75], [-0.92, 4.3, 22.4], [-8.42, 4.29, 22.53], [-6.82, -4.01, 22.53], [-0.38, 1.53, 22.55], [-1.98, 1.23, 20.5], [-8.4, -4.34, 20.28], [-8.92, -1.5, 20.4], [-2.53, 4.01, 20.29]], "largest_force_eV_per_A": 0.051}, "run_times": ["structure search with the learned potential PET-MAD and D3 (124 atoms): 148 s on 16 vCPUs (Intel Xeon).", "r²SCAN+rVV10 relaxation of a slab in our DFT code, 2 runs (96 to 124 atoms): 125 to 662 s each on 16 vCPUs (Intel Xeon).", "r²SCAN+rVV10 single point of a slab in our DFT code (124 atoms): 195 s on 60 vCPUs (Intel Xeon).", "r²SCAN+rVV10 relaxation of a slab in our DFT code (28 atoms): 52 s on 16 vCPUs (AMD EPYC).", "r²SCAN+rVV10 single point of a slab in our DFT code (28 atoms): 89 s on 16 vCPUs (AMD EPYC).", "r²SCAN+rVV10 single point of a slab in our DFT code (96 atoms): 308 s on 16 vCPUs (Intel Xeon)."]}